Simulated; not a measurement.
{"formula": "C14H8CuF4O5", "space_group": "P-1", "property": "Bader charges", "method": {"name": "r²SCAN+rVV10, with Bader's analysis of the density", "program": "our DFT code", "known_error": "In our tests on over 100 crystals, our DFT code's and VASP's mean charges of an element differed by 0.01 e in the median, and by about 0.3 e at most, in perchlorates, where our DFT code's match a calculation with all the electrons."}, "notes": ["Sites are numbered by element in the order of the structure's list, and are given only where an element's atoms differ by 0.05 e or more.", "A Bader charge is not an oxidation state: in a salt it's usually smaller, and in an alloy it also counts how the atoms share the space.", "Our own script averages the atoms' charges, and gives any maximum of the density on a bond between two like atoms of a non-metal or metalloid to those atoms.", "The remaining notes are on the crystal's structure and ground state.", "r²SCAN binds monovalent Cu in oxides too weakly against divalent Cu and the metal, by about 0.1 eV for each Cu atom in our test against measurement. So it makes Cu₂O unstable against CuO and Cu, though the real one is stable.", "Without a U, the gap in r²SCAN+rVV10 of a compound with moments on an open d shell can be several times too narrow.", "r²SCAN+rVV10 can choose the wrong magnetic order, or give one to a crystal that really has none."], "values": {"mean_charges_e": {"Cu": 1.21, "H": 0.23, "C": 0.41, "O": -1.2, "F": -0.69}, "charges_of_unlike_sites_e": {"H1": 0.08, "H2": 0.09, "H3": 0.11, "H4": 0.11, "H5": 0.62, "H6": 0.09, "H7": 0.09, "H8": 0.63, "C1": 0.03, "C2": 0.52, "C3": 1.73, "C4": 0.05, "C5": 0.0, "C6": 1.75, "C7": 0.52, "C8": 0.05, "C9": 0.47, "C10": 0.06, "C11": 0.04, "C12": 0.48, "C13": 0.0, "C14": 0.03}, "mean_basin_volumes_Å3": {"Cu": 9.1, "H": 5.4, "C": 9.5, "O": 15.7, "F": 15.7}}, "structure": {"cell": {"a": 7.239, "b": 9.514, "c": 9.935, "alpha": 84.28, "beta": 83.71, "gamma": 87.06}, "sites": [["Cu", "2i", 0.154, 0.4485, 0.0345], ["H", "2i", 0.1074, 0.9382, 0.6056], ["H", "2i", 0.2025, 0.1704, 0.355], ["H", "2i", 0.3019, 0.4876, 0.3099], ["H", "2i", 0.4467, 0.0761, 0.1859], ["H", "2i", 0.485, 0.301, 0.0315], ["H", "2i", 0.4915, 0.7026, 0.2602], ["H", "2i", 0.4776, 0.1426, 0.5558], ["H", "2i", 0.4856, 0.5803, 0.8808], ["C", "2i", 0.0004, 0.9744, 0.6803], ["C", "2i", 0.0365, 0.0819, 0.7564], ["C", "2i", 0.0645, 0.7326, 0.0827], ["C", "2i", 0.0972, 0.8609, 0.1499], ["C", "2i", 0.1738, 0.0836, 0.2986], ["C", "2i", 0.1587, 0.5686, 0.7634], ["C", "2i", 0.2353, 0.5242, 0.5179], ["C", "2i", 0.2484, 0.6079, 0.6229], ["C", "2i", 0.2695, 0.9225, 0.1345], ["C", "2i", 0.3106, 0.0327, 0.2044], ["C", "2i", 0.3189, 0.5563, 0.3876], ["C", "2i", 0.3547, 0.7262, 0.5917], ["C", "2i", 0.4221, 0.6771, 0.3612], ["C", "2i", 0.4411, 0.7638, 0.4633], ["O", "2i", 0.0126, 0.405, 0.2138], ["O", "2i", 0.0875, 0.2736, 0.9666], ["O", "2i", 0.1937, 0.6376, 0.0844], ["O", "2i", 0.2644, 0.5101, 0.848], ["O", "2i", 0.4183, 0.363, 0.093], ["F", "2i", 0.1394, 0.4058, 0.5472], ["F", "2i", 0.2054, 0.137, 0.7351], ["F", "2i", 0.3728, 0.8073, 0.6932], ["F", "2i", 0.4047, 0.8723, 0.0447]], "relaxed_in": "r²SCAN+rVV10", "starting_structure": "a measured one from the Crystallography Open Database"}, "ground_state": {"method": "r²SCAN+rVV10", "program": "our DFT code", "energy_above_hull_meV_per_atom": 263, "magnetic_order": "antiferromagnetic"}, "notes_on_the_results": {"notes": ["The basins leave out 3% of the cell, where the density is under 0.001 electrons per bohr³.", "The remaining notes are on the crystal's structure and ground state.", "Its volume ends 6% smaller than in the measured structure from which it began. The calculation leaves out thermal and zero-point expansion."]}, "run_times": {"this_property": ["Our DFT code, r²SCAN+rVV10 single point with Bader charges (64 atoms, 60 k-points, spin-polarised): 7.4 min on 16 vCPUs (Intel Xeon)."]}}